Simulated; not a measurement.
{"series": "Responses to fields and strains: Fluorite oxides, in a cell of 32 formula units, as a (001) film at -3% strain", "what_changes": "the host", "about": "These values are gathered from the members' own records, and the series may have further members that aren't given here. A pair of members is compared in the methods that have both. The methods disagree on it if two put it in opposite orders, each by more than any stated margin, and it's otherwise too close to tell if one is within that margin. Signs are counted likewise. A percentage is null where the mean size is within the margin. Agreement between methods doesn't show that they're right.", "quantities": [{"quantity": "the polar phase's static permittivity normal to the film", "methods_and_checks": ["DFT, for one domain at 0 K, from structures that the learned potential PET-MAD proposed. Each functional has its own relaxations. Against measurements, the static permittivity of stress-free cells in r²SCAN+rVV10 had errors of −31 to +145% (8 values) in HfO2 and its alloys and −11 to +27% (6 values) in ZrO2 and its alloys."], "members": [{"member": "Hf0.5Zr0.5O2", "r²SCAN+rVV10": 22.8, "r²SCAN": 23.2, "PBEsol": 23.5, "LDA": 22.3}, {"member": "HfO2", "r²SCAN+rVV10": 20.3, "r²SCAN": 20.7, "PBEsol": 21.1, "LDA": 20.1}, {"member": "ZrO2", "r²SCAN+rVV10": 25.7, "r²SCAN": 26.1, "PBEsol": 26.3, "LDA": 24.9}], "agreement": {"margin": 0.2, "all methods": {"on_each_member's_sign": {"agree": 3, "disagree": 0}, "on_each_pair's_order": {"agree": 3, "disagree": 0}}, "r²SCAN against r²SCAN+rVV10": {"on_each_member's_sign": {"agree": 3, "disagree": 0}, "on_each_pair's_order": {"agree": 3, "disagree": 0}, "mean_difference": 0.4, "mean_absolute_difference_as_percent_of_the_mean_size": 1.7, "mean_absolute_difference_in_changes_between_members_as_percent_of_their_mean_size": 0.0}, "PBEsol against r²SCAN+rVV10": {"on_each_member's_sign": {"agree": 3, "disagree": 0}, "on_each_pair's_order": {"agree": 3, "disagree": 0}, "mean_difference": 0.7, "mean_absolute_difference_as_percent_of_the_mean_size": 3.1, "mean_absolute_difference_in_changes_between_members_as_percent_of_their_mean_size": 3.7}, "LDA against r²SCAN+rVV10": {"on_each_member's_sign": {"agree": 3, "disagree": 0}, "on_each_pair's_order": {"agree": 3, "disagree": 0}, "mean_difference": -0.5, "mean_absolute_difference_as_percent_of_the_mean_size": 2.2, "mean_absolute_difference_in_changes_between_members_as_percent_of_their_mean_size": 11.1}}}, {"quantity": "the polar phase's e33, in C/m²", "methods_and_checks": ["DFT, for one domain at 0 K, from structures that the learned potential PET-MAD proposed. Each functional has its own relaxations. Signs are for an axis along the polarisation, as counted from the fluorite structure. This quantity wasn't checked against measurements in HfO2 or ZrO2."], "members": [{"member": "Hf0.5Zr0.5O2", "r²SCAN+rVV10": -0.55, "r²SCAN": -0.34, "PBEsol": -0.47, "LDA": -0.73}, {"member": "HfO2", "r²SCAN+rVV10": -0.51, "r²SCAN": -0.32, "PBEsol": -0.43, "LDA": -0.62}, {"member": "ZrO2", "r²SCAN+rVV10": -0.6, "r²SCAN": -0.35, "PBEsol": -0.52, "LDA": -0.85}], "agreement": {"margin": 0.015, "all methods": {"on_each_member's_sign": {"agree": 3, "disagree": 0}, "on_each_pair's_order": {"agree": 2, "disagree": 0, "too_close_to_tell": 1}}, "r²SCAN against r²SCAN+rVV10": {"on_each_member's_sign": {"agree": 3, "disagree": 0}, "on_each_pair's_order": {"agree": 2, "disagree": 0, "too_close_to_tell": 1}, "mean_difference": 0.217, "mean_absolute_difference_as_percent_of_the_mean_size": 39.2, "mean_absolute_difference_in_changes_between_members_as_percent_of_their_mean_size": 66.7}, "PBEsol against r²SCAN+rVV10": {"on_each_member's_sign": {"agree": 3, "disagree": 0}, "on_each_pair's_order": {"agree": 3, "disagree": 0}, "mean_difference": 0.08, "mean_absolute_difference_as_percent_of_the_mean_size": 14.5, "mean_absolute_difference_in_changes_between_members_as_percent_of_their_mean_size": 0.0}, "LDA against r²SCAN+rVV10": {"on_each_member's_sign": {"agree": 3, "disagree": 0}, "on_each_pair's_order": {"agree": 3, "disagree": 0}, "mean_difference": -0.18, "mean_absolute_difference_as_percent_of_the_mean_size": 32.5, "mean_absolute_difference_in_changes_between_members_as_percent_of_their_mean_size": 155.6}}}, {"quantity": "the polar phase's d33 with its plane clamped, in pm/V", "methods_and_checks": ["DFT, for one domain at 0 K, from structures that the learned potential PET-MAD proposed. Each functional has its own relaxations. Signs are for an axis along the polarisation, as counted from the fluorite structure. This quantity wasn't checked against measurements in HfO2 or ZrO2."], "members": [{"member": "Hf0.5Zr0.5O2", "r²SCAN+rVV10": -1.26, "r²SCAN": -0.77, "PBEsol": -1.12, "LDA": -1.65}, {"member": "HfO2", "r²SCAN+rVV10": -1.11, "r²SCAN": -0.7, "PBEsol": -0.98, "LDA": -1.35}, {"member": "ZrO2", "r²SCAN+rVV10": -1.43, "r²SCAN": -0.84, "PBEsol": -1.28, "LDA": -1.99}], "agreement": {"margin": 0.05, "all methods": {"on_each_member's_sign": {"agree": 3, "disagree": 0}, "on_each_pair's_order": {"agree": 3, "disagree": 0}}, "r²SCAN against r²SCAN+rVV10": {"on_each_member's_sign": {"agree": 3, "disagree": 0}, "on_each_pair's_order": {"agree": 3, "disagree": 0}, "mean_difference": 0.497, "mean_absolute_difference_as_percent_of_the_mean_size": 39.2, "mean_absolute_difference_in_changes_between_members_as_percent_of_their_mean_size": 56.2}, "PBEsol against r²SCAN+rVV10": {"on_each_member's_sign": {"agree": 3, "disagree": 0}, "on_each_pair's_order": {"agree": 3, "disagree": 0}, "mean_difference": 0.14, "mean_absolute_difference_as_percent_of_the_mean_size": 11.1, "mean_absolute_difference_in_changes_between_members_as_percent_of_their_mean_size": 6.2}, "LDA against r²SCAN+rVV10": {"on_each_member's_sign": {"agree": 3, "disagree": 0}, "on_each_pair's_order": {"agree": 3, "disagree": 0}, "mean_difference": -0.397, "mean_absolute_difference_as_percent_of_the_mean_size": 31.3, "mean_absolute_difference_in_changes_between_members_as_percent_of_their_mean_size": 100.0}}}, {"quantity": "the tetragonal phase's static permittivity normal to the film, with its fourfold axis along the film's normal", "methods_and_checks": ["DFT, for one domain at 0 K, from structures that the learned potential PET-MAD proposed. Each functional has its own relaxations. Against measurements, the static permittivity of stress-free cells in r²SCAN+rVV10 had errors of −31 to +145% (8 values) in HfO2 and its alloys and −11 to +27% (6 values) in ZrO2 and its alloys."], "members": [{"member": "Hf0.5Zr0.5O2", "r²SCAN+rVV10": 17.1, "r²SCAN": 17.1, "PBEsol": 18.4, "LDA": 18.7}, {"member": "HfO2", "r²SCAN+rVV10": 16.3, "r²SCAN": 16.2, "PBEsol": 17.5, "LDA": 17.6}, {"member": "ZrO2", "r²SCAN+rVV10": 17.8, "r²SCAN": 17.6, "PBEsol": 19.1, "LDA": 19.7}], "agreement": {"margin": 0.2, "all methods": {"on_each_member's_sign": {"agree": 3, "disagree": 0}, "on_each_pair's_order": {"agree": 3, "disagree": 0}}, "r²SCAN against r²SCAN+rVV10": {"on_each_member's_sign": {"agree": 3, "disagree": 0}, "on_each_pair's_order": {"agree": 3, "disagree": 0}, "mean_difference": -0.1, "mean_absolute_difference_as_percent_of_the_mean_size": 0.6, "mean_absolute_difference_in_changes_between_members_as_percent_of_their_mean_size": 13.3}, "PBEsol against r²SCAN+rVV10": {"on_each_member's_sign": {"agree": 3, "disagree": 0}, "on_each_pair's_order": {"agree": 3, "disagree": 0}, "mean_difference": 1.27, "mean_absolute_difference_as_percent_of_the_mean_size": 7.4, "mean_absolute_difference_in_changes_between_members_as_percent_of_their_mean_size": 6.7}, "LDA against r²SCAN+rVV10": {"on_each_member's_sign": {"agree": 3, "disagree": 0}, "on_each_pair's_order": {"agree": 3, "disagree": 0}, "mean_difference": 1.6, "mean_absolute_difference_as_percent_of_the_mean_size": 9.4, "mean_absolute_difference_in_changes_between_members_as_percent_of_their_mean_size": 40.0}}}, {"quantity": "the monoclinic phase's static permittivity normal to the film, with its long axis (when stress-free) along the film's normal and its twofold axis in the film's plane", "methods_and_checks": ["DFT, for one domain at 0 K, from structures that the learned potential PET-MAD proposed. Each functional has its own relaxations. Against measurements, the static permittivity of stress-free cells in r²SCAN+rVV10 had errors of −31 to +145% (8 values) in HfO2 and its alloys and −11 to +27% (6 values) in ZrO2 and its alloys."], "members": [{"member": "Hf0.5Zr0.5O2", "r²SCAN+rVV10": 15.0, "r²SCAN": 15.2, "PBEsol": 15.5, "LDA": 14.9}, {"member": "HfO2", "r²SCAN+rVV10": 14.2, "r²SCAN": 14.5, "PBEsol": 14.8, "LDA": 14.2}, {"member": "ZrO2", "r²SCAN+rVV10": 15.9, "r²SCAN": 16.0, "PBEsol": 16.3, "LDA": 15.6}], "agreement": {"margin": 0.2, "all methods": {"on_each_member's_sign": {"agree": 3, "disagree": 0}, "on_each_pair's_order": {"agree": 3, "disagree": 0}}, "r²SCAN against r²SCAN+rVV10": {"on_each_member's_sign": {"agree": 3, "disagree": 0}, "on_each_pair's_order": {"agree": 3, "disagree": 0}, "mean_difference": 0.2, "mean_absolute_difference_as_percent_of_the_mean_size": 1.3, "mean_absolute_difference_in_changes_between_members_as_percent_of_their_mean_size": 11.8}, "PBEsol against r²SCAN+rVV10": {"on_each_member's_sign": {"agree": 3, "disagree": 0}, "on_each_pair's_order": {"agree": 3, "disagree": 0}, "mean_difference": 0.5, "mean_absolute_difference_as_percent_of_the_mean_size": 3.3, "mean_absolute_difference_in_changes_between_members_as_percent_of_their_mean_size": 11.8}, "LDA against r²SCAN+rVV10": {"on_each_member's_sign": {"agree": 3, "disagree": 0}, "on_each_pair's_order": {"agree": 3, "disagree": 0}, "mean_difference": -0.133, "mean_absolute_difference_as_percent_of_the_mean_size": 0.9, "mean_absolute_difference_in_changes_between_members_as_percent_of_their_mean_size": 17.6}}}]}